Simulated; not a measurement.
{"formula": "CaPd4", "space_group": "Imma", "property": "relaxed structure and formation energy", "method": {"name": "r²SCAN", "program": "dft", "known_error": "On alloys and other crystals with few anions or none in our tests, it missed measured formation enthalpies by 0.05 eV per atom and volumes by 1.5% on average. Its competing phases and elements may have used any of our builds. Put on one zero, their energies agreed within 0.13 meV per atom in nine of ten, but about one magnetic run in fifty ended in another state."}, "notes": ["A learned potential took the relaxation's first steps, and DFT finished it. No distortion of lower symmetry was looked for, except any that an order of spins or orbitals brings, so the crystal may be unstable against one.", "The hull is built from a list of measured and predicted phases of these elements, in the same method. Most of those were relaxed by a learned potential and then loosely by DFT, which in a few left the potential's cell as it was.", "In our tests the cohesive energies of 22 transition metals missed by 0.4 eV per atom on average, and a compound carries its elements' errors in proportion.", "The states at the Fermi level are averaged over about 0.1 eV.", "A label such as Pd1 counts that element's sites, in the structure's order.", "The formation energy is relative to fcc Ca and fcc Pd (ferromagnetic in r²SCAN, unlike the real metal; the moments lower that metal by about 10 meV per Pd atom).", "Our list of phases has no other structure of this formula, so none was compared."], "structure": {"cell": {"a": 4.404, "b": 5.614, "c": 13.722}, "sites": [["Ca", "4e", 0, 0.25, 0.3978], ["Pd", "4a", 0, 0, 0], ["Pd", "4e", 0, 0.25, 0.6145], ["Pd", "8h", 0, 0.012, 0.8041]], "relaxed_in": "r²SCAN", "before_relaxation": {"source": "a calculated one from the Alexandria database", "space_group": "Imma", "cell": {"a": 4.445, "b": 5.675, "c": 13.85}, "sites": [["Ca", "4e", 0, 0.25, 0.3977], ["Pd", "4a", 0, 0, 0], ["Pd", "4e", 0, 0.25, 0.6147], ["Pd", "8h", 0, 0.0116, 0.804]]}}, "values": {"formation_energy_eV_per_atom": -0.379, "energy_above_hull_meV_per_atom": 78, "cohesive_energy_eV_per_atom": 4.08, "band_gap_eV": 0.0, "states_at_fermi_level_per_eV_per_atom": 0.75, "unenhanced_sommerfeld_coefficient_mJ_per_K2_per_mol_of_atoms": 1.77, "density_g_per_cm3": 9.12, "volume_Å3_per_atom": 16.96, "magnetic_order": "none", "dimensions_of_bonding": 3, "is_polar": false, "nearest_neighbours_Å": {"Pd–Pd": 2.66, "Ca–Pd": 2.81}, "neighbours": {"Ca": "13 Pd at 2.81 to 3.14 Å", "Pd1": "8 Pd (2 at 2.69, 2 at 2.81 and 4 at 3.05 Å) and 4 Ca at 2.96 Å [cuboctahedron]", "Pd2": "10 Pd (4 at 2.81, 2 at 2.93 and 4 at 3.05 Å) and 3 Ca (2 at 2.81 and 1 at 2.97 Å)", "Pd3": "8 Pd at 2.66 to 2.94 Å and 3 Ca (2 at 2.94 and 1 at 3.14 Å)"}, "shortest_distances_of_other_pairs_Å": {"Ca–Ca": 3.97}, "lowest_mixture_of_other_formulas": [{"formula": "CaPd3", "space_group": "R-3m", "share_of_atoms": 0.8, "formation_energy_eV_per_atom": -0.571, "structure_is_by_analogy": true}, {"formula": "Pd", "share_of_atoms": 0.2}], "energy_above_that_mixture_meV_per_atom": 78}, "notes_on_the_results": {"notes": ["No lower state came from starting with parallel or opposed spins."]}, "run_times": {"relaxation_and_ground_state": ["The learned potential PET-MAD, first guess at the structure, which DFT may not use (10 atoms): 13 s on 4 vCPUs (AMD EPYC).", "r²SCAN single point, 9 runs (10 atoms): from 14 s (200 k-points, light settings) to 49 s (200 k-points, spin-polarised, light settings) on 4 vCPUs (Intel Xeon), summing to 4.9 min.", "r²SCAN single point, 3 runs (spin-polarised, light settings): from 14 s (10 atoms, 200 k-points) to 20 s (20 atoms, 100 k-points) on 16 vCPUs (Intel Xeon), summing to 51 s.", "r²SCAN relaxation (10 atoms, 240 k-points, 5 steps): 9 s on 16 vCPUs (Intel Xeon).", "r²SCAN single point with band energies (10 atoms, 240 k-points, bands at 233 k-points): 19 s on 16 vCPUs (Intel Xeon).", "Together these used 42 vCPU-minutes."]}}